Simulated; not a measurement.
{"step": "MoCl5* + H* → MoCl4* + HCl*", "covered_by": "H*, 12 in the cell, or 10.7 a nm²", "face": "Mo(110)", "about": "Part of a network of reactions for the thermal atomic layer deposition of Mo on itself. The slab was cut from the crystal at rev-vdW-DF2's lattice (a = 3.149 Å), and is 6.7 Å thick, with its lowest 50% of atoms held. In rev-vdW-DF2's tests of this slab with Cl, CO and an adatom, a finer k-mesh than the energies' moved an energy of adsorption by up to 0.03 eV (1.5%), a wider cell (where the site was the same) by 0.02 eV (0.8%), and more held layers by 0.02 eV (0.9%), where the percentages are of those energies' mean size. ", "method": "Plane-wave PAW DFT in our DFT code. rev-vdW-DF2 made the structures and vibrations, from starts that learned potentials proposed, and r²SCAN+rVV10, optB88-vdW and RPBE are single points on those structures. optB88-vdW is close kin to rev-vdW-DF2, so their agreement shows little. RPBE has no dispersion, so it binds large fragments too weakly, to the slab and to each other. A star marks what is adsorbed. Energies are electronic, with no zero-point energy unless they say so. PET-MAD ran with D3 dispersion. The slab is Mo64, with its lowest 32 atoms held, in a cell of 1.12 nm² by 25 Å, with a dipole correction. Its k-mesh is 2×2 shifted for structures and 3×3 for energies, which are extrapolated from a Gaussian smearing of 0.2 eV. Each energy had a search for lower electronic states. rev-vdW-DF2's also tested for a magnet, and the other methods have spin only where it found one. In a bond or a structure the slab's atoms are marked (s) and the layer's (l), and z is from the slab's highest atom under the layer alone. Atoms count as bonded within 1.22 times the sum of their covalent radii plus 0.1 Å, and hollows of different stacking aren't told apart. Wavenumbers are with the slab held still, so by the reduced mass the stretch of a bond to one of its atoms is too low, by up to about half where that atom is much the lighter. The layer is held still too, so the stretch of a heavy atom's bond to one of its light atoms can be several times too low. The layer's copies are spectators, and whatever the equation names is added to them. Every structure has that same count, which stay whole on the slab but are arranged anew, and its energy is taken against the layer alone, as its own search arranged it, which needn't be the lowest way. What is added can squeeze the spectators into the rest of a small cell, which can cost more than on a wide face at this coverage. Only a metal atom that is added, bare or in a complex, may bond to spectators, and not if one of its ligands is their like. Any other bond to one counts as another species, and so as another step. Whether such a layer would form, or last at a process's temperature, isn't tested here. Each reactant and product is at its lowest found, in a cell of its own with the whole layer. But MoCl5* was sought by landing the free molecule, so a lower form may lie behind a barrier. A path may pass through such a form, and the values still count from the given one.", "the_layer_alone_in_rev-vdW-DF2": {"copies_by_their_bonds": {"H to 3 Mo": 12}}, "search": "The learned potential PET-MAD began 36 scans and 80 guesses with the bonds half made, tried tops in 48 further arrangements of the spectators, and refined the lowest. DFT tried 3 of its lowest paths, and a lower one may exist. Moves between sites, of the spectators too, are taken to be faster than the step.", "known_errors": ["Against 15 barriers of small molecules on Ru, Rh, Ir and NiAl, derived from measurements (three are those of functionals that match molecular beams, one of them RPBE), the mean absolute error was 0.41 eV (46% of the mean size) in rev-vdW-DF2, 0.50 (55%) in r²SCAN+rVV10, 0.35 (39%) in optB88-vdW and 0.16 (18%) in RPBE. On average rev-vdW-DF2 put the 7 from the gas 0.56 eV (77%) too low, the 5 splittings on the surface 0.29 eV (31%) too low and the 3 recombinations 0.28 eV (22%) too high. In rev-vdW-DF2, 29 differences between them of over 0.2 eV (0.87 on average) were 58% off, and 86% had the right sign. So rev-vdW-DF2 missed our pass mark (0.2 eV and 25%, with differences under 50% off and 85% right in sign). RPBE met it. Trends between faces are barely tested. No measured case had a halogen, a precursor or a large ligand, or was on Mo or a silicide.", "In all 26 whole reactions that were checked against tabulated enthalpies (of metal halides, carbonyls and RuO₄), all four methods put the way from the gaseous precursor to the film too far uphill, by a mean 1.6 to 1.9 eV a molecule (47% to 57% of the mean size). Their spread doesn't show this error, and how it's shared among the steps is unknown.", "That check is of clean faces. Among spectators only two values were checked, water's binding among O on Ru and CO's barrier to burning among O on Rh (with 0.44 of a layer, against the measured 0.5), and the mean absolute error was 0.18 eV (20% of the mean size) in rev-vdW-DF2, 0.33 (37%) in r²SCAN+rVV10, 0.18 (21%) in optB88-vdW and 0.27 (30%) in RPBE. These are too few for a pass.", "A lower arrangement may exist. A fragment that is no step's reactant has seldom had such a start.", "Of 161 random states and tops on covered faces, a search twice as long from another seed found one lower by over 0.1 eV for 29 (18%), by 1.12 eV at most, and only a higher one for 25. It found one for 1 of the 2 that had none.", "In 14 random cases with no spin in the narrower cells, VASP's r²SCAN+rVV10 gave the saddles' heights over their two ends within 0.008 eV of this program's on average (1.0% of their mean size), and 0.04 eV at worst."], "outcome": "On the lowest proposed path DFT couldn't converge this step's saddle, so the barrier is only an estimate, which may be too high or too low. The top is no stationary point: DFT relaxed it with its reacting coordinates held where PET-MAD's path was highest, and with springs on any other bond within the adsorbate that was about to part. ", "in_rev-vdW-DF2": {"apart": {"MoCl5*": "Mo to 4 Mo; Cl to 2 Mo (×3); Cl to 3 Mo", "H*": "H to 3 Mo", "MoCl4*": "Mo to 3 Mo; Cl to 2 Mo; Cl to 1 Mo (×2); Cl to 3 Mo"}, "at_the_top": {"bonds_to_the_slab_Å": {"Mo1–Mo(s)": [2.49, 2.73, 2.97, 3.12], "Cl2–Mo(s)": [2.76], "Cl3–Mo(s)": [2.59], "Cl4–Mo(s)": [2.59, 2.6], "Cl5–Mo(s)": [2.57, 2.65]}, "own_bonds_Å": {"Mo1–Cl3": 2.38, "Mo1–Cl4": 2.61, "Mo1–Cl5": 2.5, "Mo1–Cl6": 2.32, "Cl2–H7": 1.36}, "bader_charge_e": -1.19, "bader_charges_e": {"Mo1": 0.95, "Cl2": -0.33, "Cl3": -0.53, "Cl4": -0.53, "Cl5": -0.54, "Cl6": -0.52, "H7": 0.31}, "work_function_eV": {"the_layer_alone": 4.84, "with_it": 5.21}, "wavenumbers_cm-1": "38 61 68 78 103 105 115 134 153 163 165 179 185 210 230 247 298 356 504 540 1965", "to_the_nearest_spectators_Å": ["H7–H(l) 1.47", "Cl4–H(l) 2.58", "Cl5–H(l) 2.63"]}}, "doubts": ["Some of these results are doubtful; see the notes after them."], "notes_on_the_results": {"doubts": ["In rev-vdW-DF2 1 of 5 starts of MoCl5* didn't stay as they were. The lowest of those became MoCl4* + Cl*, 0.01 eV above the given state, which may be short-lived.", "On PET-MAD 9 of 56 starts of MoCl5* broke up, so it may split where it reaches the slab, as most of those starts put it in a ready hole in the layer. Its state is only the lowest that stayed whole.", "In MoCl5* one Mo–Cl bond is 2.90 Å, against another's 2.34, so that ligand has nearly left.", "In rev-vdW-DF2 2 of 4 starts of MoCl5* on the clean face didn't stay as they were.", "On PET-MAD 62 of 64 starts of MoCl5* on the clean face broke up, so it may split as it lands. Its state is only the lowest that stayed whole.", "On PET-MAD 7 of 56 starts of MoCl4* broke up, so it may split where it reaches the slab, as most of those starts put it in a ready hole in the layer. Its state is only the lowest that stayed whole.", "In rev-vdW-DF2 4 of 5 starts of MoCl4* on the clean face didn't stay as they were. The lowest of those became MoCl2* + 2 Cl*, 0.98 eV below the given state, which may be short-lived.", "On PET-MAD 63 of 64 starts of MoCl4* on the clean face broke up, so it may split as it lands. Its state is only the lowest that stayed whole."]}, "run_times": ["a search for a fragment's layers with the learned potential PET-MAD (90 atoms): 822 s on 16 vCPUs (AMD EPYC).", "anneals by molecular dynamics, and relaxations with a learned potential, and not DFT (76 atoms): 95 s on one shared H100.", "relaxations with a learned potential, and not DFT (76 atoms): 1 s on one shared H100.", "rev-vdW-DF2 relaxation of a slab in our DFT code, 4 runs (76 atoms): 32 to 35 s each on 16 vCPUs (AMD EPYC).", "rev-vdW-DF2 single point on a slab in our DFT code, with a search for lower electronic states, 4 runs (76 to 83 atoms): 19 to 298 s each on 16 vCPUs (AMD EPYC).", "a search for a fragment's poses with the learned potential PET-MAD (70 atoms): 334 s on 16 vCPUs (AMD EPYC).", "a search for a step's saddles with the learned potential PET-MAD, 2 runs (71 to 83 atoms): 818 to 3,125 s each on 16 vCPUs (AMD EPYC).", "a search for a fragment's poses among spectators with the learned potential PET-MAD (82 atoms): 478 s on 16 vCPUs (AMD EPYC).", "rev-vdW-DF2 search for a saddle and its ends in our DFT code, with the learned potential PET-MAD choosing the steps (83 atoms): 5,574 s on 16 vCPUs (AMD EPYC).", "r²SCAN+rVV10 single point on a slab in our DFT code, with a search for lower electronic states, 2 runs (76 to 83 atoms): 164 to 209 s each on 16 vCPUs (AMD EPYC).", "optB88-vdW single point on a slab in our DFT code, with a search for lower electronic states, 2 runs (76 to 83 atoms): 36 to 53 s each on 16 vCPUs (AMD EPYC).", "RPBE single point on a slab in our DFT code, with a search for lower electronic states, 2 runs (76 to 83 atoms): 33 to 35 s each on 16 vCPUs (AMD EPYC).", "rev-vdW-DF2 force constants of an adsorbate by finite differences in our DFT code, 2 runs (83 atoms): 208 to 325 s each on 16 vCPUs (AMD EPYC)."]}